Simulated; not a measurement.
{"formula": "C11H17N3O3", "space_group": "Pc", "property": "band gap under pressure", "method": {"name": "r²SCAN+rVV10, from cells of slightly less and more volume with the shape and atoms relaxed, at 0 K", "program": "dft", "known_error": "In our tests of r²SCAN on nine mostly stiff crystals without moments, the gap's dE/d ln V was on average 1.0 eV from the measured one and its dE/dP 7 meV per GPa, though a soft crystal's error per GPa can be many times that."}, "notes": ["Its molecules, chains or layers are only weakly bound to one another, so the modulus, and any slope per GPa, is rough.", "The remaining notes are on the crystal's structure and ground state.", "In a crystal of molecules, the gap in r²SCAN+rVV10 was typically 35 to 45% narrower than by G₀W₀ in our tests."], "caution": "Some of these results are doubtful; see the notes after them.", "structure": {"cell": {"a": 3.859, "b": 8.301, "c": 17.117, "beta": 100.37}, "sites": [["C", "2a", 0, 0.0045, 0], ["C", "2a", 0.0746, 0.1719, 0.9868], ["C", "2a", 0.0624, 0.1151, 0.4434], ["C", "2a", 0.2783, 0.3744, 0.8995], ["C", "2a", 0.2744, 0.0949, 0.8627], ["C", "2a", 0.2784, 0.1881, 0.3235], ["C", "2a", 0.4752, 0.4729, 0.1999], ["C", "2a", 0.5689, 0.442, 0.628], ["C", "2a", 0.676, 0.2686, 0.6472], ["C", "2a", 0.8221, 0.0723, 0.1332], ["C", "2a", 0.8695, 0.9567, 0.0693], ["H", "2a", 0.0343, 0.2402, 0.2915], ["H", "2a", 0.2167, 0.4486, 0.9473], ["H", "2a", 0.1139, 0.4092, 0.8435], ["H", "2a", 0.2788, 0.4594, 0.725], ["H", "2a", 0.4357, 0.2827, 0.3566], ["H", "2a", 0.3439, 0.4443, 0.5789], ["H", "2a", 0.3681, 0.3537, 0.1835], ["H", "2a", 0.422, 0.1311, 0.282], ["H", "2a", 0.455, 0.2013, 0.6626], ["H", "2a", 0.5539, 0.389, 0.8946], ["H", "2a", 0.6312, 0.165, 0.1096], ["H", "2a", 0.7055, 0.4594, 0.247], ["H", "2a", 0.7422, 0.0108, 0.1832], ["H", "2a", 0.7809, 0.5067, 0.6067], ["H", "2a", 0.8358, 0.2698, 0.5332], ["H", "2a", 0.8886, 0.2615, 0.6991], ["H", "2a", 1.067, 0.1369, 0.1534], ["O", "2a", 0.0029, 0.2618, 0.4481], ["O", "2a", 0.0302, 0.2837, 0.0311], ["O", "2a", 0.3941, 0.1342, 0.8038], ["N", "2a", 0.2072, 0.2068, 0.9172], ["N", "2a", 0.2026, 0.0641, 0.3783], ["N", "2a", 0.7918, 0.196, 0.5788]], "relaxed_in": "r²SCAN+rVV10", "starting_structure": "a measured one from the Crystallography Open Database"}, "values": {"gap_slope_with_pressure_meV_per_GPa": -75.3, "gap_slope_with_log_volume_eV": 1.06, "least_direct_gap_slope_with_log_volume_eV": 0.97, "hydrostatic_bulk_modulus_GPa": 14.0}, "ground_state": {"method": "r²SCAN+rVV10", "program": "dft", "energy_above_hull_meV_per_atom": 124, "band_gap_eV": 3.4, "magnetic_order": "none"}, "notes_on_the_results": {"notes": ["With 2% less and more volume (steps of 0.02 in ln V), and the shape and atoms relaxed, the pressure changes by +0.31 and −0.26 GPa, which is a bulk modulus of 14.0 GPa. Each 1% of volume changes a by 0.53%, b by 0.32% and c by 0.11%, and the angles too.", "The r²SCAN+rVV10 gap changes by −22 meV when squeezed and by +21 meV when stretched, so dE/d ln V is 1.06 eV and dE/dP is −75.3 meV per GPa.", "The least direct gap changes by −20 meV when squeezed and by +19 meV when stretched, so its dE/d ln V is 0.97 eV and its dE/dP is −69.4 meV per GPa.", "A slope of under 1 eV in the volume is within the method's error, so even its sign is unsure.", "The remaining notes are on the crystal's structure and ground state.", "Its volume ends 9% smaller and its cell's a ends 6% shorter than in the measured structure from which it began. The calculation leaves out thermal and zero-point expansion."]}, "run_times": {"this_property": ["r²SCAN+rVV10 relaxation in a fixed cell, 9 runs (68 atoms, 80 k-points): from 36 s (1 step) to 2.6 min (8 steps) on 16 vCPUs, summing to 13 min.", "r²SCAN+rVV10 single point with band energies, 3 runs (68 atoms, 16 k-points): from 27 s (bands at 45 k-points) to 33 s (bands at 47 k-points) on 16 vCPUs (Intel Xeon), summing to 89 s.", "Together these used 3.9 vCPU-hours."]}}